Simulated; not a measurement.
{"formula": "ZrNiSn", "space_group": "F-43m", "property": "relaxed structure and ground state", "method": {"name": "rVV10", "program": "VASP 6.6.1", "in_general": "The crystal is relaxed with density functional theory in VASP, a plane-wave PAW code, using rVV10, a nonlocal van der Waals functional, with spin. DFT starts from a learned potential's guess (PET-MAD or PET-OMat) where that lies near the starting structure, and from the starting structure too where the guess goes far. A few collinear magnetic orders are tried wherever a moment survives, and the relaxation keeps the starting symmetry unless such an order lowers it. All this is at 0 K, for perfectly ordered crystals, without zero-point energy, spin–orbit coupling or a Hubbard U. VASP gives the energies, forces and stresses, and our own optimiser moves the atoms and the cell, with the stress corrected for the finite cutoff."}, "values": {"volume_Å3_per_atom": 19.78, "density_g_per_cm3": 7.52, "formation_energy_eV_per_atom": -0.641, "band_gap_eV": 0.5, "least_direct_gap_eV": 0.92, "magnetic_order": "none"}, "structure": {"cell": {"a": 6.192}, "sites": [["Zr", "4a", 0, 0, 0], ["Ni", "4c", 0.25, 0.25, 0.25], ["Sn", "4b", 0.5, 0.5, 0.5]], "relaxed_in": "rVV10", "starting_structure": "a calculated one from the Materials Project", "before_relaxation": {"space_group": "F-43m", "cell": {"a": 6.115}, "sites": [["Zr", "4a", 0, 0, 0], ["Ni", "4c", 0.25, 0.25, 0.25], ["Sn", "4b", 0.5, 0.5, 0.5]]}}, "notes_on_the_results": {"notes": ["Relaxed ZrNiSn: space group F-43m, 3 atoms in the primitive cell, 19.78 Å³ per atom, 7.52 g/cm³", "Neighbours: Zr has 4 Ni at 2.68 Å and 6 Sn at 3.10 Å. Ni has 4 Zr at 2.68 Å and 4 Sn at 2.68 Å. Sn has 4 Ni at 2.68 Å and 6 Zr at 3.10 Å.", "Formation energy: −0.641 eV per atom, from hcp Zr (space group P6_3/mmc), ferromagnetic fcc Ni (space group Fm-3m) and grey Sn (space group Fd-3m).", "Magnetism: no moments survive from a start with parallel spins.", "Band gap (rVV10): 0.50 eV, indirect, from Γ to X. The least direct gap is 0.92 eV, at X."]}, "run_times": {"this_calculation": ["VASP, rVV10 single point, 3 runs (3 atoms): from 20 s (5×5×5 k-mesh, spin-polarised, light settings) to 31 s (8×8×8 k-mesh) on 16 vCPUs, summing to 74 s.", "The learned potential PET-OMat, finite-difference Hessian to precondition DFT's relaxation (3 atoms): 8 s on 4 vCPUs (Intel Xeon).", "VASP, rVV10 relaxation (3 atoms, 6×6×6 k-mesh, 3 steps): 40 s on 16 vCPUs (AMD EPYC).", "VASP, rVV10 single point with band energies (3 atoms, 7×7×7 k-mesh, bands at 96 k-points): 40 s on 16 vCPUs (AMD EPYC).", "Together these used 42 vCPU-minutes."]}}